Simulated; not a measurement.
{"formula": "CaYRu4", "space_group": "F-43m", "property": "relaxed structure and formation energy", "method": {"name": "r²SCAN", "program": "dft", "known_error": "On alloys and other crystals with few anions or none in our tests, it missed measured formation enthalpies by 0.05 eV per atom and volumes by 1.5% on average. Its competing phases and elements may have used any of our builds. Put on one zero, their energies agreed within 0.13 meV per atom in nine of ten, but about one magnetic run in fifty ended in another state."}, "notes": ["A learned potential took the relaxation's first steps, and DFT finished it. No distortion of lower symmetry was looked for, except any that an order of spins or orbitals brings, so the crystal may be unstable against one.", "The hull is built from a list of measured and predicted phases of these elements, in the same method. Most of those were relaxed by a learned potential and then loosely by DFT, which in a few left the potential's cell as it was.", "In our tests the cohesive energies of 22 transition metals missed by 0.4 eV per atom on average, and a compound carries its elements' errors in proportion.", "The states at the Fermi level are averaged over about 0.1 eV.", "The formation energy is relative to fcc Ca, hcp Y (ferromagnetic in r²SCAN, unlike the real metal; the moments lower that metal by about 40 meV per Y atom) and hcp Ru.", "Our list of phases has no other structure of this formula, so none was compared.", "The calculation leaves out spin–orbit coupling, which is strong on Ru, and can change or remove the moments, and with them the order and any gap.", "r²SCAN can give a metal moments that are too large, or that the real one lacks, and can choose the wrong order."], "values": {"formation_energy_eV_per_atom": -0.098, "energy_above_hull_meV_per_atom": 59, "cohesive_energy_eV_per_atom": 5.33, "band_gap_eV": 0.0, "states_at_fermi_level_per_eV_per_atom": 0.92, "unenhanced_sommerfeld_coefficient_mJ_per_K2_per_mol_of_atoms": 2.16, "density_g_per_cm3": 8.26, "volume_Å3_per_atom": 17.86, "magnetic_order": "ferromagnetic", "kind_of_order_is_decided_in_this_method": true, "net_moment_μB_per_formula_unit": 3.31, "dimensions_of_bonding": 3, "is_polar": false, "nearest_neighbours_Å": {"Ru–Ru": 2.66, "Ca–Ru": 3.13, "Y–Ru": 3.13}, "neighbours": {"Ca": "12 Ru at 3.13 Å and 4 Y at 3.26 Å", "Y": "12 Ru at 3.13 Å and 4 Ca at 3.26 Å", "Ru": "6 Ru (3 at 2.66 and 3 at 2.67 Å), 3 Ca at 3.13 Å and 3 Y at 3.13 Å [icosahedron]"}, "lowest_mixture_of_other_formulas": [{"formula": "YRu2", "space_group": "P6_3/mmc", "share_of_atoms": 0.5, "formation_energy_eV_per_atom": -0.314, "structure_is_from": "the Materials Project"}, {"formula": "Ru", "share_of_atoms": 0.333}, {"formula": "Ca", "share_of_atoms": 0.167}], "energy_above_that_mixture_meV_per_atom": 59}, "structure": {"cell": {"a": 7.54}, "sites": [["Ca", "4a", 0, 0, 0], ["Y", "4c", 0.25, 0.25, 0.25], ["Ru", "16e", 0.625, 0.625, 0.625]], "relaxed_in": "r²SCAN", "before_relaxation": {"source": "a calculated one from the Alexandria database", "space_group": "F-43m", "cell": {"a": 7.56}, "sites": [["Ca", "4a", 0, 0, 0], ["Y", "4c", 0.25, 0.25, 0.25], ["Ru", "16e", 0.625, 0.625, 0.625]]}}, "run_times": {"relaxation_and_ground_state": ["The learned potential PET-MAD, first guess at the structure, which DFT may not use (6 atoms): 13 s on 4 vCPUs (AMD EPYC).", "r²SCAN single point, 9 runs: from 6 s (6 atoms, 5×5×5 k-mesh, spin-polarised) to 46 s (12 atoms, 216 k-points, spin-polarised, light settings) on 4 vCPUs, summing to 3.0 min.", "r²SCAN single point, 2 runs (12 atoms, 512 k-points, spin-polarised): 16 to 17 s each on 16 vCPUs (AMD EPYC).", "r²SCAN relaxation (6 atoms, 7×7×7 k-mesh, spin-polarised, 5 steps): 24 s on 4 vCPUs (Intel Xeon).", "r²SCAN relaxation, 2 runs (12 atoms, 196 k-points, spin-polarised, 9 steps): 28 to 30 s each on 16 vCPUs (AMD EPYC).", "r²SCAN single point (6 atoms, 432 k-points, spin-polarised, light settings): 2.2 min on 4 vCPUs (Intel Xeon).", "r²SCAN single point (12 atoms, 216 k-points, spin-polarised, light settings): 41 s on 16 vCPUs (AMD EPYC).", "r²SCAN single point with band energies (6 atoms, 1,024 k-points, bands at 83 k-points, spin-polarised): 44 s on 4 vCPUs (Intel Xeon).", "Together these used 61 vCPU-minutes."]}}